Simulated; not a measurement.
{"property": "segregation of a dopant, solute or vacancy to a planar fault", "host": "Au", "host_structure": "fcc", "fault": "intrinsic stacking fault on (1 1 1)", "guest": "Co on a site of Au", "series": ["Guests on sites of Au at the intrinsic stacking fault on (1 1 1) in fcc Au"], "definition": "A segregation energy is that of the cell with the guest at a site, less that with it at the reference, 13.1 Å from the fault's middle. A negative one means that the fault binds the guest.", "method": "r²SCAN, with plane waves and PAW, in a fixed periodic cell of 132 sites, in which the faults lie 26 Å apart and the guest 10.1 Å from its images. The learned potential PET-MAD, which knows no charge, relaxed 15 starts, with the guest or its neighbours pushed off each site. r²SCAN relaxed every atom, from each ideal site, keeping each start's symmetry. The plane waves faded out smoothly about a cutoff of 510 eV, with Gaussian smearing of 0.2 eV, and energies are taken to zero width. It was relaxed on 4×4×1 k-points, and its energy is on 6×6×2. The DFT code's search for lower electronic states ran on each final structure, on the coarser mesh, and included magnetic ones. PBEsol and RPBE repeated the main sites as single points on r²SCAN's structures, at 390 and 390 eV. The structures were scaled by 0.990 for PBEsol and 1.018 for RPBE, which brings the pure host to that functional's own volume. There is no spin–orbit coupling, and no vibration or temperature. Neighbours are listed out to 3.56 Å, or to 1.22 times the nearest one's distance if that is more.", "known_errors": "No segregation energy has been checked directly. The changes that they imply in an intrinsic fault's energy missed their check against four measured alloys of Cu and Ag, with 5 to 10% of solute: all fell, as measured, but the median error was 75% (8 mJ/m²), and the three of Cu fell too far. Wider or longer cells, or denser k-meshes, moved the energies of ten substitutional solutes in nonmagnetic elemental metals by 0.005 eV (5%) on average, and at most by 0.02. Larger cells weren't tried in compounds. A search with three times the starts and no symmetry changed one of 13 cases drawn at random, none of them an interstitial, by over 0.01 eV. That was Ni in TiN, by 0.06, which can leave its site in several directions. A metal's expansion is an estimate, corrected by the finer mesh's stress and a guessed stiffness, and can differ by 0.05 Å from its relaxed structure's.", "segregation_energy_on_the_site_nearest_the_fault's_middle_eV": {"r2SCAN": 0.069, "PBEsol": 0.086, "RPBE": 0.058}, "agreement": "The methods agree on the sign. They span 0.028, or 39% of their mean size.", "lowest_site_near_the_fault": {"height_ang": -5.98, "segregation_energy_eV": {"r2SCAN": 0.002, "PBEsol": 0.006, "RPBE": 0.003}}, "sites": [{"height_ang": -1.2, "segregation_energy_eV": {"r2SCAN": 0.069, "PBEsol": 0.086, "RPBE": 0.058}, "r2SCAN": {"without_the_guest": {"stacking": "hexagonal", "neighbours_ang": "6 Au at 2.916, 3 Au at 2.925, 3 Au at 2.935", "bader_charge_e": 0.0}, "neighbours_ang": "3 Au at 2.838, 6 Au at 2.863, 3 Au at 2.917", "move_off_the_site_ang": 0.05, "bader_charge_e": 0.64, "moment_muB": 2.04, "segregation_on_the_coarser_mesh_eV": 0.07}}, {"height_ang": -3.59, "segregation_energy_eV": {"r2SCAN": 0.012, "PBEsol": 0.036, "RPBE": 0.015}, "r2SCAN": {"without_the_guest": {"stacking": "cubic", "neighbours_ang": "9 Au at 2.916, 3 Au at 2.925", "bader_charge_e": 0.0}, "neighbours_ang": "3 Au at 2.862, 9 Au at 2.868", "move_off_the_site_ang": 0.0, "bader_charge_e": 0.66, "moment_muB": 2.06, "segregation_on_the_coarser_mesh_eV": 0.007}}, {"height_ang": -5.98, "segregation_energy_eV": {"r2SCAN": 0.002, "PBEsol": 0.006, "RPBE": 0.003}, "r2SCAN": {"without_the_guest": {"stacking": "cubic", "neighbours_ang": "12 Au at 2.917", "bader_charge_e": 0.0}, "neighbours_ang": "6 Au at 2.861, 6 Au at 2.868", "move_off_the_site_ang": 0.0, "bader_charge_e": 0.66, "moment_muB": 2.06, "segregation_on_the_coarser_mesh_eV": -0.001}}, {"height_ang": -10.74, "segregation_energy_eV": {"r2SCAN": 0.001}, "r2SCAN": {"without_the_guest": {"stacking": "cubic", "neighbours_ang": "12 Au at 2.916", "bader_charge_e": 0.0}, "neighbours_ang": "6 Au at 2.861, 6 Au at 2.868", "move_off_the_site_ang": 0.0, "bader_charge_e": 0.65, "moment_muB": 2.06, "segregation_on_the_coarser_mesh_eV": 0.0}}, {"height_ang": -13.12, "role": "the reference", "stands_at_eV": 0.0, "r2SCAN": {"without_the_guest": {"stacking": "cubic", "neighbours_ang": "12 Au at 2.916", "bader_charge_e": 0.0}, "neighbours_ang": "6 Au at 2.861, 6 Au at 2.868", "move_off_the_site_ang": 0.0, "bader_charge_e": 0.65, "moment_muB": 2.06}}], "change_in_the_fault's_energy_for_each_percent_of_those_sites_mJ_per_m2": {"about": "It's an estimate for dilute guests spread at random, with no segregation. One part sums the energies on the 6 atomic planes of Au nearest the fault, and is uncertain by about 0.7, from the reference alone. The other is from the fault's own stress, as each per cent changes the lattice by −0.081%, taken as alike along all axes.", "r2SCAN": 2.3, "its_parts": {"from_the_sites": 3.6, "from_the_lattice": -1.3}}, "relaxation_volume_at_the_reference_from_the_cell's_pressure_r2SCAN_ang3": -4.3, "clean_fault_r2SCAN": {"energy_mJ_per_m2": 30.8, "expansion_along_the_normal_ang": 0.04, "volume_for_each_site_ang3": 17.57}, "perfect_crystal_r2SCAN": {"space_group": "Fm-3m (225)", "unstrained_cell_to_which_the_indices_refer": {"a_ang": 4.124, "b_ang": 4.124, "c_ang": 4.124, "alpha": 90.0, "beta": 90.0, "gamma": 90.0}, "bulk_modulus_at_fixed_shape_and_sites_GPa": 154}, "structures_r2SCAN": {"about": "The atoms are those nearest the guest, in Å from it, with z along the fault's normal.", "cell_ang": [[8.749, -5.051, 0.0], [0.0, 10.103, 0.0], [0.0, 0.0, 26.241]], "at_a_height_of_-1.2_ang": ["Co 0.000 0.000 0.000", "Au 1.436 0.829 -2.303", "Au 0.000 -1.658 -2.303", "Au -1.436 0.829 -2.303", "Au 1.425 2.483 0.045", "Au 2.863 -0.007 0.045", "Au -1.438 -2.475 0.045", "Au 1.438 -2.475 0.045", "Au -2.863 -0.007 0.045", "Au -1.425 2.483 0.045", "Au 1.432 0.827 2.403", "Au 0.000 -1.653 2.403", "Au -1.432 0.827 2.403", "Au -2.926 -1.689 -2.344", "Au 2.926 -1.689 -2.344", "Au 0.000 3.378 -2.344", "Au -2.928 -1.690 2.450", "Au 2.928 -1.690 2.450", "Au 0.000 3.381 2.450", "Au 0.000 0.000 4.829", "Au -1.457 -0.841 -4.711", "Au 0.000 1.682 -4.711", "Au 1.457 -0.841 -4.711", "Au 2.909 3.364 -2.339", "Au 4.368 0.838 -2.339", "Au -1.459 -4.202 -2.339", "Au 1.459 -4.202 -2.339", "Au -4.368 0.838 -2.339", "Au -2.909 3.364 -2.339", "Au 4.367 2.521 0.044"], "at_the_reference": ["Co 0.000 0.000 0.000", "Au 1.433 0.827 -2.335", "Au -1.433 -0.827 2.335", "Au 1.433 -0.827 2.335", "Au 0.000 -1.654 -2.335", "Au 0.000 1.654 2.335", "Au -1.433 0.827 -2.335", "Au 1.434 2.484 0.000", "Au 2.868 0.000 0.000", "Au -1.434 -2.484 0.000", "Au 1.434 -2.484 0.000", "Au -2.868 0.000 0.000", "Au -1.434 2.484 0.000", "Au 2.922 1.687 2.379", "Au -2.922 -1.687 -2.379", "Au 0.000 -3.375 2.379", "Au 2.922 -1.687 -2.379", "Au -2.922 1.687 2.379", "Au 0.000 3.375 -2.379", "Au 1.456 0.841 4.746", "Au -1.456 -0.841 -4.746", "Au 0.000 -1.681 4.746", "Au 1.456 -0.841 -4.746", "Au -1.456 0.841 4.746", "Au 0.000 1.681 -4.746", "Au -4.367 -0.839 2.370", "Au 2.910 3.363 -2.370", "Au -2.910 -3.363 2.370", "Au 4.367 0.839 -2.370", "Au -1.458 -4.202 -2.370"]}, "run_times": ["r²SCAN relaxation of the perfect crystal, in the DFT code (1 atoms): 12 s on 8 vCPUs (AMD EPYC).", "r²SCAN relaxation of a fault, with single points of it and of the perfect crystal, in the DFT code (11 atoms): 203 s on 16 vCPUs (AMD EPYC).", "a search of a guest's sites and forms on the learned potential PET-MAD (132 atoms): 37 s on 16 vCPUs (AMD EPYC).", "r²SCAN runs of the wide cell without a guest, in the DFT code, 2 runs (132 atoms): 225 to 238 s each on 16 vCPUs (AMD EPYC, Intel Xeon).", "r²SCAN relaxation and single point of a guest at one site, in the DFT code, 5 runs (132 atoms): 2,068 to 4,068 s each on 16 vCPUs (AMD EPYC 9755, Intel Xeon, Intel Xeon 6975P-C, Intel Xeon Platinum 8375C).", "PBEsol search for the perfect crystal's volume, in the DFT code (1 atoms): 5 s on 8 vCPUs (AMD EPYC).", "PBEsol single points on r²SCAN's structures, in the DFT code, 4 runs (132 atoms): 490 to 810 s each on 16 vCPUs (AMD EPYC, AMD EPYC 9755).", "RPBE search for the perfect crystal's volume, in the DFT code (1 atoms): 5 s on 8 vCPUs (AMD EPYC).", "RPBE single points on r²SCAN's structures, in the DFT code, 4 runs (132 atoms): 708 to 2,341 s each on 16 vCPUs (AMD EPYC, AMD EPYC 9755, Intel Xeon)."]}